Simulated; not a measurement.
{"material": "amorphous SiO₂/largely crystalline HfO₂ with an oxide layer of 50% Al and 50% Po", "family": "dipole layers between amorphous silica and largely crystalline hafnia", "design": {"dopant": "Al", "codopant": "Po", "share": 50}, "added_cations_1e14_per_cm2": {"Al": 3.63, "Po": 3.63}, "method": "Learned potentials made this structure. NEP89 quenched the two films, and PET-MAD relaxed them, and then, with every mass set to 25 u, melted the middle of the stack at 5000 K, held it at 3200 K for 4.5 ps, cooled it to 1400 K in 9 ps and then to 100 K, and relaxed it. r²SCAN at 500 eV (PAW, Γ point, dipole correction) then relaxed it for up to 12 steps, towards 0.12 eV/Å. Atoms tagged 0 stayed where the potentials put them, and those tagged 2 moved as one body. The undoped stacks' and crystalline oxides' values were calculated beforehand in the DFT code, with the same PAW files. A threshold shift is the vacuum step of a blank, which is the same stack with a layer of HfO₂, less this stack's.", "check_against_measurements": "This method missed its check: for six elements, differences between mean shifts were 0.32 V off, where 0.25 was allowed and predicting no change gives 0.44. That supports a large change's direction, and not its size. The other quantities are unchecked. Measured with Al alone, in other stacks: +40 mV for each 10¹⁴/cm² (Suarez-Segovia et al., IEEE Electron Device Letters), and +0.12 V for 0.56 nm of its oxide (Zheng et al., IEEE Transactions on Electron Devices, 2022). No measured shift was compared for Po.", "limits": "There is no silicon channel, gate metal or fixed charge, and the layer was put at the interface by hand. The potentials have no explicit long-range electrostatics. PET-MAD's energies favour large dipoles more than r²SCAN's do, so it probably exaggerates differences between layers. The slab's free faces can set its gap. The melt's height is fixed by an assumed volume for each oxide, which the added thickness mostly repeats.", "note": "This is one small glass. Its step scatters from glass to glass by 0.6 to 1.2 V, depending on the layer, so only the mean of many is a prediction. A state's shares are as the DFT code divides it among the atoms, and another division would give other shares.", "zero_of_the_shifts": "The blank only adds HfO₂ to HfO₂, which should shift nothing, yet its vacuum step lies 0.26 ± 0.05 V from that of the stack with no layer, for an unknown cause. So the zero of these shifts is unsure by about that much, and those from the blank were mostly more negative than the measured ones.", "threshold_shift_of_all_cells_V": {"mean": -0.625, "standard_error": 0.078, "cells": 123, "mean_from_the_stack_with_no_layer": -0.358}, "r2SCAN": {"vacuum_step_hafnia_less_silica_eV": -0.598, "slab_gap_eV": 2.12, "highest_filled_state_shares": {"O": 0.95, "Si": 0.0, "Hf": 0.05, "Al": 0.0, "Po": 0.0}, "lowest_empty_state_shares": {"O": 0.45, "Si": 0.02, "Hf": 0.0, "Al": 0.01, "Po": 0.51}, "threshold_shift_V": -0.418, "largest_force_left_eV_per_angstrom": 0.034, "dopants": {"Al": {"effective_coordination_number": 3.87, "oxygen_bond_angstrom": 1.759, "share_of_its_oxygens_on_Si": 0.8, "share_of_its_oxygens_on_Hf": 0.27}, "Po": {"effective_coordination_number": 3.56, "oxygen_bond_angstrom": 2.068, "share_of_its_oxygens_on_Si": 0.31, "share_of_its_oxygens_on_Hf": 0.62}}, "Si_O_Si_bridges": 37, "oxygens_on_one_Si": 22, "O_O_bonds": 0}, "structure_from_the_learned_potentials": {"cell_angstrom": [10.5, 10.5, 29.0], "elements": "O Si O O O Si Si Si Si O O Si O O O O Si O O O O O O Si O Si O O O O O Si O O O O Si O O Si O O Si O Si Si O O O Si Si Si Si O Si Si O Si O O O Si Si O O O O O O O O O O Hf O O O Hf Hf Hf O O O Hf O O O O Hf Hf Hf Hf O Hf Hf O O O O O Hf Hf O O O Hf Hf Hf O O O O O O O Hf O O O O O O O Hf O O Hf Hf Hf O O Hf O O O O Hf O O O O O O Hf O O O O O Al Po Po Po O Al O Po Al O Al O O O O O O", "tags": "1001110111111100000110001101011101111010101110000101000111010000011100012222111221212111111121221122212122212222111211122112121221112211221122121111111111111111111111", "positions_angstrom": [[5.24, 7.095, 11.111], [4.524, 10.298, 5.813], [1.972, 4.996, 6.359], [3.272, 10.451, 9.791], [2.277, 3.136, 10.465], [2.275, 2.102, 11.719], [3.104, 3.962, 6.93], [0.112, 3.747, 16.787], [6.25, 7.741, 10.076], [0.999, 8.997, 9.825], [8.664, 5.994, 12.794], [9.991, 5.766, 11.943], [1.532, 0.656, 11.398], [7.163, 0.045, 12.118], [4.598, 0.019, 7.451], [3.506, 0.895, 5.15], [0.924, 6.164, 6.825], [7.426, 4.479, 6.206], [9.435, 8.549, 8.523], [2.875, 3.834, 14.725], [7.58, 8.356, 10.813], [1.912, 10.171, 6.755], [0.801, 6.593, 8.394], [9.848, 1.529, 6.158], [3.719, 1.562, 18.034], [7.829, 4.998, 16.676], [3.828, 8.836, 5.589], [8.475, 2.129, 13.2], [4.62, 3.964, 6.262], [2.842, 5.806, 10.816], [4.666, 3.97, 10.636], [0.102, 7.709, 9.379], [3.237, 8.404, 8.108], [9.59, 9.677, 12.122], [9.041, 4.015, 17.158], [5.972, 4.589, 12.94], [2.126, 9.739, 10.718], [7.57, 10.186, 7.407], [6.544, 2.426, 11.497], [2.565, 8.672, 6.633], [8.01, 6.929, 19.682], [9.697, 3.078, 6.564], [6.945, 1.509, 12.76], [6.916, 6.671, 8.996], [6.013, 3.976, 11.478], [2.15, 1.126, 6.033], [9.974, 0.565, 7.471], [9.91, 5.659, 6.441], [6.497, 2.114, 6.794], [3.25, 4.461, 10.048], [7.138, 0.727, 6.223], [8.227, 9.749, 11.214], [8.919, 4.444, 6.912], [8.658, 4.427, 8.531], [4.135, 9.626, 8.736], [7.252, 5.086, 9.138], [5.498, 8.986, 9.336], [4.792, 7.066, 14.766], [6.092, 4.233, 8.409], [0.791, 5.563, 12.893], [2.488, 2.455, 6.929], [8.942, 10.105, 8.289], [6.124, 3.7, 6.865], [1.508, 7.546, 6.151], [8.492, 1.073, 5.378], [7.207, 4.742, 10.692], [8.656, 0.116, 9.857], [10.165, 6.881, 10.733], [3.309, 4.565, 8.395], [6.03, 0.002, 5.277], [0.724, 1.404, 5.3], [4.598, 5.839, 15.742], [3.6, 2.718, 22.032], [5.35, 3.835, 22.313], [0.103, 5.245, 21.831], [5.343, 5.206, 23.782], [1.893, 4.092, 20.243], [4.947, 8.163, 18.285], [7.035, 5.27, 19.757], [7.103, 1.252, 23.423], [7.101, 10.495, 21.841], [7.42, 10.233, 15.431], [1.849, 10.455, 23.795], [3.518, 5.436, 19.619], [7.098, 7.969, 22.024], [5.318, 6.565, 19.5], [1.82, 9.331, 20.265], [3.348, 9.55, 18.113], [4.103, 2.033, 14.554], [3.631, 0.321, 19.751], [0.305, 5.227, 19.675], [7.162, 8.302, 15.713], [3.588, 5.246, 21.831], [0.01, 0.262, 19.703], [8.854, 3.833, 22.316], [8.847, 5.208, 23.783], [0.247, 4.13, 15.245], [5.062, 8.294, 15.874], [8.856, 10.456, 23.793], [5.351, 10.456, 23.796], [5.348, 9.086, 22.323], [1.997, 0.802, 17.221], [3.597, 10.494, 21.839], [8.922, 10.387, 17.857], [0.103, 2.718, 22.034], [3.594, 6.497, 23.417], [1.851, 3.836, 22.32], [1.756, 8.095, 18.693], [0.102, 10.496, 21.835], [0.096, 7.97, 22.027], [5.354, 2.398, 23.842], [1.843, 7.649, 23.846], [8.902, 4.4, 20.13], [1.836, 6.588, 20.083], [5.395, 1.489, 19.875], [3.602, 1.249, 23.423], [5.288, 4.057, 20.089], [10.496, 7.064, 18.421], [9.811, 4.305, 11.132], [1.853, 2.398, 23.85], [5.348, 7.646, 23.845], [8.066, 6.641, 16.835], [9.026, 8.115, 14.825], [7.095, 6.499, 23.412], [0.93, 4.599, 17.855], [7.093, 5.244, 21.827], [5.239, 2.883, 18.23], [8.848, 9.086, 22.319], [0.102, 1.247, 23.423], [6.948, 1.695, 17.772], [6.396, 7.069, 14.212], [8.791, 8.082, 18.436], [7.104, 2.72, 22.029], [8.844, 7.648, 23.844], [6.862, 8.668, 17.735], [1.736, 1.206, 19.402], [1.846, 9.086, 22.32], [3.596, 7.969, 22.033], [3.741, 4.325, 17.936], [3.292, 6.969, 18.075], [1.847, 5.206, 23.793], [8.852, 2.399, 23.85], [9.142, 9.212, 20.114], [0.096, 6.5, 23.416], [5.941, 1.496, 13.973], [5.067, 9.271, 20.024], [3.778, 7.076, 13.549], [0.779, 9.755, 17.87], [3.567, 1.991, 12.599], [3.828, 4.418, 16.166], [8.58, 1.135, 16.261], [7.239, 0.459, 19.492], [9.75, 2.392, 11.604], [1.039, 2.742, 12.754], [3.617, 7.102, 11.788], [8.919, 1.497, 20.02], [10.452, 9.112, 13.936], [7.232, 5.548, 13.685], [2.748, 8.655, 11.689], [1.318, 4.245, 13.929], [6.706, 4.564, 17.825], [2.893, 0.796, 15.45], [0.44, 2.129, 16.997], [4.911, 3.006, 16.127], [7.508, 4.692, 15.164], [10.278, 0.237, 15.049]]}, "structure_after_r2SCAN": {"cell_angstrom": [10.5, 10.5, 29.0], "elements": "O Si O O O Si Si Si Si O O Si O O O O Si O O O O O O Si O Si O O O O O Si O O O O Si O O Si O O Si O Si Si O O O Si Si Si Si O Si Si O Si O O O Si Si O O O O O O O O O O Hf O O O Hf Hf Hf O O O Hf O O O O Hf Hf Hf Hf O Hf Hf O O O O O Hf Hf O O O Hf Hf Hf O O O O O O O Hf O O O O O O O Hf O O Hf Hf Hf O O Hf O O O O Hf O O O O O O Hf O O O O O Al Po Po Po O Al O Po Al O Al O O O O O O", "tags": "1001110111111100000110001101011101111010101110000101000111010000011100012222111221212111111121221122212122212222111211122112121221112211221122121111111111111111111111", "positions_angstrom": [[5.199, 7.119, 11.104], [4.524, 10.298, 5.813], [1.972, 4.996, 6.359], [3.279, 10.474, 9.775], [2.22, 3.193, 10.424], [2.24, 2.151, 11.67], [3.104, 3.962, 6.93], [0.093, 3.726, 16.678], [6.239, 7.746, 10.088], [1.008, 9.044, 9.746], [8.631, 6.009, 12.706], [9.99, 5.812, 11.905], [1.503, 0.708, 11.326], [7.22, 0.066, 12.111], [4.598, 0.019, 7.451], [3.506, 0.895, 5.15], [0.924, 6.164, 6.825], [7.426, 4.479, 6.206], [9.435, 8.549, 8.523], [2.867, 3.893, 14.637], [7.562, 8.37, 10.814], [1.912, 10.171, 6.755], [0.801, 6.593, 8.394], [9.848, 1.529, 6.158], [3.767, 1.63, 17.898], [7.848, 4.991, 16.559], [3.828, 8.836, 5.589], [8.431, 2.288, 12.981], [4.62, 3.964, 6.262], [2.776, 5.874, 10.772], [4.61, 4.059, 10.609], [0.115, 7.732, 9.362], [3.237, 8.404, 8.108], [9.632, 9.645, 12.066], [9.008, 3.931, 17.023], [5.937, 4.546, 12.898], [2.101, 9.786, 10.674], [7.57, 10.186, 7.407], [6.343, 2.347, 11.404], [2.565, 8.672, 6.633], [8.101, 7.019, 19.566], [9.697, 3.078, 6.564], [6.922, 1.542, 12.67], [6.916, 6.645, 9.053], [5.949, 3.93, 11.436], [2.15, 1.126, 6.033], [9.974, 0.565, 7.471], [9.91, 5.659, 6.441], [6.497, 2.114, 6.794], [3.192, 4.517, 10.031], [7.138, 0.727, 6.223], [8.253, 9.748, 11.2], [8.919, 4.444, 6.912], [8.658, 4.427, 8.531], [4.135, 9.626, 8.736], [7.254, 5.062, 9.155], [5.496, 8.983, 9.327], [4.81, 7.11, 14.676], [6.092, 4.233, 8.409], [0.781, 5.628, 12.867], [2.488, 2.455, 6.929], [8.942, 10.105, 8.289], [6.124, 3.7, 6.865], [1.508, 7.546, 6.151], [8.492, 1.073, 5.378], [7.216, 4.621, 10.684], [8.667, 0.131, 9.843], [10.177, 6.952, 10.726], [3.309, 4.565, 8.395], [6.03, 0.002, 5.277], [0.724, 1.404, 5.3], [4.631, 5.875, 15.636], [3.654, 2.822, 21.878], [5.404, 3.939, 22.16], [0.157, 5.349, 21.678], [5.397, 5.31, 23.629], [1.944, 4.195, 20.078], [4.998, 8.238, 18.122], [7.096, 5.37, 19.619], [7.156, 1.356, 23.269], [7.154, 10.6, 21.687], [7.432, 10.226, 15.257], [1.903, 10.56, 23.641], [3.57, 5.525, 19.489], [7.151, 8.073, 21.87], [5.398, 6.658, 19.319], [1.896, 9.433, 20.114], [3.386, 9.634, 17.961], [4.129, 2.093, 14.47], [3.683, 0.402, 19.611], [0.349, 5.32, 19.53], [7.224, 8.307, 15.582], [3.642, 5.35, 21.678], [0.041, 0.381, 19.569], [8.907, 3.938, 22.162], [8.9, 5.313, 23.63], [0.202, 4.1, 15.13], [5.103, 8.332, 15.767], [8.909, 10.56, 23.639], [5.404, 10.561, 23.642], [5.401, 9.191, 22.17], [2.038, 0.853, 17.111], [3.651, 10.598, 21.686], [8.93, 10.433, 17.685], [0.156, 2.823, 21.88], [3.647, 6.601, 23.263], [1.904, 3.94, 22.166], [1.811, 8.177, 18.564], [0.156, 10.601, 21.682], [0.15, 8.075, 21.873], [5.408, 2.503, 23.689], [1.896, 7.753, 23.693], [8.951, 4.482, 19.966], [1.896, 6.685, 19.945], [5.462, 1.564, 19.754], [3.655, 1.354, 23.269], [5.341, 4.153, 19.953], [10.56, 7.135, 18.284], [9.868, 4.375, 11.049], [1.907, 2.503, 23.696], [5.402, 7.751, 23.691], [8.11, 6.619, 16.728], [9.148, 8.126, 14.821], [7.149, 6.604, 23.258], [0.89, 4.643, 17.701], [7.147, 5.349, 21.674], [5.281, 2.943, 18.118], [8.902, 9.191, 22.166], [0.156, 1.352, 23.27], [6.914, 1.681, 17.58], [6.4, 7.079, 14.09], [8.864, 8.156, 18.3], [7.158, 2.824, 21.876], [8.897, 7.753, 23.69], [6.931, 8.705, 17.578], [1.779, 1.282, 19.247], [1.9, 9.191, 22.166], [3.649, 8.074, 21.879], [3.759, 4.381, 17.826], [3.343, 7.048, 17.933], [1.901, 5.311, 23.64], [8.905, 2.504, 23.696], [9.166, 9.328, 19.959], [0.15, 6.605, 23.263], [5.987, 1.543, 13.938], [5.148, 9.374, 19.846], [3.744, 7.152, 13.505], [0.799, 9.818, 17.728], [3.547, 2.062, 12.522], [3.832, 4.474, 16.069], [8.493, 1.162, 16.151], [7.27, 0.498, 19.396], [9.762, 2.478, 11.481], [0.988, 2.775, 12.679], [3.564, 7.151, 11.755], [8.939, 1.588, 19.83], [10.51, 9.164, 13.88], [7.207, 5.536, 13.594], [2.682, 8.703, 11.671], [1.305, 4.284, 13.867], [6.726, 4.589, 17.709], [2.924, 0.842, 15.317], [0.447, 2.13, 16.886], [4.926, 3.082, 16.008], [7.511, 4.674, 15.051], [10.231, 0.347, 14.815]]}, "run_times": ["melt and quench of 2 cells with the learned potential PET-MAD, 64 runs (166 atoms): 2,505 to 5,119 s each on 4 vCPUs (AMD EPYC, Intel Xeon).", "r²SCAN relaxation, 127 runs (166 atoms): 404 to 3,787 s each on 16 vCPUs (AMD EPYC, Intel Xeon).", "HSE06 single point, 4 runs (166 atoms): 652 to 1,815 s each on 16 vCPUs (AMD EPYC, Intel Xeon)."]}